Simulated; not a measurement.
{"formula": "Y2Pd3ZnSi4", "space_group": "P-4m2", "property": "relaxed structure and formation energy", "method": {"name": "r²SCAN", "program": "dft", "known_error": "On alloys and other crystals with few anions or none in our tests, it missed measured formation enthalpies by 0.05 eV per atom and volumes by 1.5% on average."}, "notes": ["A learned potential took the relaxation's first steps, and DFT finished it. No distortion of lower symmetry was looked for, except any that an order of spins or orbitals brings, so the crystal may be unstable against one.", "The hull is built from a list of measured and predicted phases of these elements, in the same method. Most of those were relaxed by a learned potential and then loosely by DFT, which in a few left the potential's cell as it was.", "In our tests the cohesive energies of 22 transition metals missed by 0.4 eV per atom on average, and a compound carries its elements' errors in proportion.", "The states at the Fermi level are averaged over about 0.1 eV.", "A label such as Pd1 counts that element's sites, in the structure's order.", "Our list of phases has no other structure of this formula, so none was compared."], "values": {"formation_energy_eV_per_atom": -0.828, "energy_above_hull_meV_per_atom": 50, "cohesive_energy_eV_per_atom": 4.9, "band_gap_eV": 0.0, "states_at_fermi_level_per_eV_per_atom": 0.28, "unenhanced_sommerfeld_coefficient_mJ_per_K2_per_mol_of_atoms": 0.67, "density_g_per_cm3": 6.57, "volume_Å3_per_atom": 17.06, "magnetic_order": "none", "dimensions_of_bonding": 3, "is_polar": false, "nearest_neighbours_Å": {"Pd–Si": 2.4, "Zn–Si": 2.49, "Y–Si": 3.11}, "neighbours": {"Y": "8 Si (4 at 3.11 and 4 at 3.26 Å), 6 Pd (4 at 3.15 and 2 at 3.27 Å) and 2 Zn at 3.27 Å", "Pd1": "4 Si at 2.49 Å, 4 Zn at 2.89 Å and 4 Y at 3.27 Å", "Pd2": "5 Si (1 at 2.40 and 4 at 2.42 Å) and 4 Y at 3.15 Å", "Zn": "4 Si at 2.49 Å, 4 Pd at 2.89 Å and 4 Y at 3.27 Å", "Si1 and Si2": "4 Pd at 2.42 Å, 4 Si at 2.89 Å and 4 Y at 3.26 Å", "Si3": "3 Pd (1 at 2.40 and 2 at 2.49 Å), 2 Zn at 2.49 Å and 4 Y at 3.11 Å"}, "shortest_distances_of_other_pairs_Å": {"Pd–Pd": 3.87}, "lowest_mixture_of_other_formulas": [{"formula": "YPd2Si2", "space_group": "I4/mmm", "share_of_atoms": 0.5, "formation_energy_eV_per_atom": -0.976, "structure_is_from": "the Materials Project"}, {"formula": "YPdZnSi2", "space_group": "I-4m2", "share_of_atoms": 0.5, "formation_energy_eV_per_atom": -0.779, "structure_is_from": "Alexandria"}], "energy_above_that_mixture_meV_per_atom": 50}, "structure": {"cell": {"a": 4.089, "c": 10.205}, "sites": [["Y", "2g", 0, 0.5, 0.2507], ["Pd", "1a", 0, 0, 0], ["Pd", "2g", 0, 0.5, 0.6261], ["Zn", "1b", 0.5, 0.5, 0], ["Si", "1c", 0.5, 0.5, 0.5], ["Si", "1d", 0, 0, 0.5], ["Si", "2g", 0, 0.5, 0.8608]], "relaxed_in": "r²SCAN", "before_relaxation": {"source": "a calculated one from the Alexandria database", "space_group": "P-4m2", "cell": {"a": 4.07, "c": 10.476}, "sites": [["Y", "2g", 0, 0.5, 0.2469], ["Pd", "1a", 0, 0, 0], ["Pd", "2g", 0, 0.5, 0.6295], ["Zn", "1b", 0.5, 0.5, 0], ["Si", "1c", 0.5, 0.5, 0.5], ["Si", "1d", 0, 0, 0.5], ["Si", "2g", 0, 0.5, 0.8594]]}}, "notes_on_the_results": {"notes": ["The formation energy is relative to hcp Y (ferromagnetic in r²SCAN, unlike the real metal; the moments lower it by about 40 meV per atom), fcc Pd (ferromagnetic in r²SCAN, unlike the real metal; the moments lower it by about 10 meV per atom), hcp Zn and diamond Si.", "No lower state came from starting with parallel spins."]}, "run_times": {"relaxation_and_ground_state": ["The learned potential PET-MAD, first guess at the structure, which DFT may not use (10 atoms): 19 s on 4 vCPUs (AMD EPYC).", "r²SCAN single point, 5 runs (10 atoms): from 11 s (64 k-points, spin-polarised) to 26 s (196 k-points, spin-polarised, light settings) on 4 vCPUs, summing to 87 s.", "r²SCAN relaxation, 2 runs (10 atoms): 35 s (256 k-points, 6 steps) and 36 s (576 k-points, 5 steps) on 16 vCPUs (AMD EPYC).", "r²SCAN single point with band energies (10 atoms, 256 k-points, bands at 148 k-points): 15 s on 16 vCPUs (AMD EPYC).", "Together these used 30 vCPU-minutes."]}}